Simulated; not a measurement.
{"film": "amorphous In–W–Zn oxide (In:W:Zn = 3:1:2)", "defect": "a proton", "series": "Protons in whole cells of amorphous oxides, from film to film", "method": "Plane-wave PAW DFT in our DFT code, at the one k-point (¼, ¼, ¼) and at the film's own fixed lattice. r²SCAN found the structures, with the middle of a smooth cutoff at 330 eV in the searches and then at 540 eV. HSE06, DD-PBE0 and HISS are single points at those structures, at 510 eV. DD-PBE0 has 1/ε∞ = 0.254 of exact exchange, by the film's calculated ε∞, and HISS is a double range-separated hybrid. An even number of electrons was relaxed without spin, and then tested for a lower magnetic state in r²SCAN, but in the hybrids' single points only where W has about a fifth or more of r²SCAN's highest filled level. \"HSE06, relaxed\" has each structure converged again in HSE06. The search alone was at the k-point (½, ½, ½). A site is named by the metals about its O in the perfect film. The proton was relaxed from three starts on every O, and from more on the lower ones, with no anneal of the film. The hydride was relaxed in holes throughout the cell, and again about the lowest. No search was made for single electrons on one or two W ions, which r²SCAN may not hold. A minimum or a hop wasn't kept if its atoms that move over 0.5 Å are 20 or more, and form a chain across the cell, and so join their own images. A glass can relax for good when it's disturbed. So at low or limiting minima the defect was undone and the film relaxed, and any gain of over 0.05 eV was added back there, and at each minimum that is nearer to that film than to the first. That test can miss a gain, so a low site may still owe some of its depth to one. It can also find a gain that a form hadn't taken, which puts that form too high. H⁻ was also searched at a few single sites of the same cell, at (¼, ¼, ¼) and with its hops. The lowest of those forms count too where, after tests for a chain and for a gain, they lie clearly under the others in r²SCAN or in a hybrid's single point. At −1, H was also searched throughout the cell as a hydroxyl beside two electrons that metals trap, mostly by drawing two metals together as the O between them made way, or by making room for a lone pair on any Sn, Sb or Ge. That search was at (¼, ¼, ¼), and passed over any form whose undoing left the glass itself lower. Each such form has its own correction for images. It had no hops, so how fast it arises is unknown. Hops between those minima were then tried in rounds, the likeliest to carry the flow first, by nudged elastic bands or from guessed saddles, and each saddle was converged and relaxed down both sides. It gets the lesser of their gains, and lies no lower than either. A converged elastic band also joins its own ends, at its top, and a low one that failed to was run longer, with twice the images. A band can step over a narrow saddle or a gain, or pass through a minimum or a hop that spans the cell, and so may join its ends too low. The search paired only minima whose O lie within 3.5 Å in the perfect film, and tried at most two hops between two O. But the film can shift two O together, so a last stage also allowed pairs whose O lie further apart, and any hop that was guessed to be low. It tried those that were likely to lower the way across, in up to six rounds. The long-range barrier is the top of the lowest way that was found from a site to its own periodic image, over the cell's lowest site, without the zero-point energy. The diffusivity D is that of one defect in equilibrium on the whole periodic network, as the mean of three axes. The search aims at the lowest way in any direction, so D is often that of one channel, which repeats from cell to cell. Rates are from harmonic transition-state theory with quantum modes and no thermal expansion, times Skodje and Truhlar's tunnelling factor for a parabolic barrier. A prefactor is one saddle's rate divided by exp(−barrier/kT), so it includes the zero-point energy, which the barrier leaves out. Every method's rate has r²SCAN's prefactor, in which any other mode within 15 cm⁻¹ of zero counts as 15. The modes are the whole cell's, at the search's settings. A site's share of the time includes its vibrations' free energy, and a rate from the lowest site counts only for that site's share. Only the sites and saddles that matter most were converged at 540 eV, and have their own hybrids and modes. The rest keep the search's energies, moved as those moved on average, though a hybrid can reorder them by a few tenths of an eV. A step's free energy is never taken as lower than that of either end. Where unconverged minima more than halved D in that way, the weightiest were converged too. A missed hop would make D too low, and a missed deeper site too high. A real film also has rarer and deeper sites than one cell, and other defects that trap, so fewer defects should move more slowly there. A formation energy has the Fermi level at the same method's conduction edge, with the atoms at rest, counts O from ½O₂ and H from ½H₂, and has Kumagai and Oba's correction for a charge's images, as the mean over the cell's converged structures at that charge. The level is the Fermi level at which the lowest forms that were found at the two charges tie, wherever they lie in the cell. It's counted from that edge, so one in the gap is negative. D at the edge is for the Fermi level at the conduction edge, if the proton freely becomes the cell's lowest hydride or, where that was searched, its lowest hydroxyl beside two trapped electrons, which are assumed not to move. It counts H's own three modes in each. A hydride can in fact hop, which may raise it by several decades where the (+1/−1) level is in the gap, while a lower form at −1 would lower it. A metal counts as bonded to O and to H within 2.65 and 2.45 Å for In, 2.55 and 2.25 Å for W and 2.5 and 2.25 Å for Zn. A bond to O is broken or made if it passes that by 0.15 Å on both sides. Each quantity is over those cells that have it.", "film's_making": "The film is modelled by 6 cubic and periodic cells of 155 atoms, with no surface and no hydrogen of their own. They're fully oxidised (In at +3, W at +6, Zn at +2), so no cation dopes them, and they have no carriers. A learned potential cooled each from a melt, at 30 K/ps from 1,900 to 700 K, at no pressure. Its cations began mixed at random, and cells so small can't show whether they would separate. r²SCAN relaxed the cells to zero pressure, though a cube keeps a shear stress, mostly of 1 to 2 GPa, and aged them: it put a vacancy (neutral, and +2) or a proton at each O, or a hydride beside each metal atom, relaxed, undid that and relaxed again, and kept forms that were over 0.04 eV lower with no O–O or metal–metal bond. A wider search can still find lower ones. A sputtered or ALD film isn't made so, and its structure may differ.", "known_errors": {"sites": "The following tests are of the same methods in amorphous In–Ga–Zn oxides, and not in this film. In six cells of different compositions, r²SCAN's search for the proton went on with more starts at every O and about 70% more hops, which lowered the lowest site in one, by 0.06 eV. An anneal by a learned potential, of 32 ps at up to 900 K, then led to a deeper site in two, by 0.12 and 0.18 eV (9 and 15% of the long-range barrier), or in all six, by up to 0.5, if changes that span the cell count. None of those cells was of lowered density. Some of a site's depth in a hybrid may be a gain of the film's that r²SCAN lacks. The remaining tests were of defects at single sites in such films. Forms in five compositions were relaxed again in cells eight times as large, in r²SCAN at the lower cutoff and with no new search. Some bare vacancies then gave their electrons to the band, and fell by 0.4 to 1.5 eV (30% of r²SCAN's gap or more), so the small cell can hold forms that a film wouldn't. They were all three neutral ones whose filled level lay within 0.3 eV of the conduction edge, three of 13 from there to 0.7, and seven of nine at +1 within 0.6, but none of 13 deeper forms. With electrons kept at the defect, 39 levels moved by 0.05 eV (root mean square; 4% of that gap), and 81 formation energies by 0.06, but 20 others, in which more than five atoms move over 0.5 Å, by 0.18 (15%). At the same structures, 16 r²SCAN levels differed in VASP by 0.04 eV, and 40 formation energies by 0.07 (root mean squares; 3 and 5% of the gap). From each method's conduction edge, 29 levels lay on average 0.57 eV higher in r²SCAN than in the RPA with G₀W₀'s edge, and 0.40 higher in HSE06 (19 and 14% of G₀W₀'s gap). DD-PBE0's and HISS's differed from the RPA's by 2 and 5% of it (root mean squares), though their gaps are 17% wider. Those tests were made before the hydroxyl was searched at −1. With about twice the starts its energy stayed within 0.05 eV at 17 of 24 sites, fell at six, by up to 0.3 eV (about 25% of r²SCAN's gap), and rose at one, by 0.4. A site then also starts from the whole cell's other minima, which lowered about one in eight, by a median of 0.3 eV and up to 1.2. Others may be missed by as much. In cells eight times as large, 20 forms with two electrons trapped beside one H were relaxed again too. Five of the nine whose filled level lay over r²SCAN's conduction edge or within 0.3 eV of it gave them to the band, but none of 11 deeper ones. With their electrons kept, their levels moved by 0.05 eV (root mean square; 3% of r²SCAN's gap). With the hydroxyl, 13 r²SCAN levels differed in VASP by 0.02 eV (2% of the gap), and 11 lay on average 0.57 eV over the RPA's, HSE06's 0.36 over, DD-PBE0's 0.04 under and HISS's 0.06 over (19, 12, 1 and 2% of G₀W₀'s gap). The correction for images puts its whole charge at the H, which by a model of two point charges lowers its level by about 0.02 eV.", "diffusion": "The following tests are of the same methods in amorphous In–Ga–Zn oxides, and not in this film. In six cells of different compositions, r²SCAN's search went on with more starts at every O and about 70% more hops, but within its limits on which minima it pairs. That moved the barrier by at most 0.04 eV (3%), and D at 300 °C by at most 0.4 of a decade. An anneal by a learned potential, of 32 ps at up to 900 K, then led to a deeper site in two, by 0.12 and 0.18 eV (9 and 15% of the barrier, and about a decade in D), or in all six, by up to 0.5, if changes that span the cell count. In 14 cells the lowest site and the two weightiest saddles were converged again in a cell eight times as large, in r²SCAN at the lower cutoff and with no new search. The heights of 27 saddles moved by 0.12 eV (root mean square; 9% of the mean barrier), and by up to 0.3, while 1 didn't converge. None of those cells was of lowered density. Some of a site's depth in a hybrid may be a gain of the film's that r²SCAN lacks. The remaining tests were of single hops in such films. At the full cutoff and with opposite finite differences, 12 hops' r²SCAN prefactors moved by 0.08 of a decade (root mean square; 20%), but the harmonic approximation itself wasn't tested. At the same structures, 31 r²SCAN barriers differed in VASP by 0.05 eV (root mean square; 6%). Against the RPA at the same structures, 36 barriers of defects with H were on average 12% lower in r²SCAN, and 7 to 8% in HSE06 and DD-PBE0, while HISS's scattered by 12%. For 24 of bare vacancies, the root mean square difference was 5% in HSE06 and DD-PBE0, 10% in r²SCAN and 14% in HISS."}, "lab_check": {"sites": "Nothing that this method gives for defects in this film has been checked against measurements. Against six measured amorphous oxides with Sn or Mg, HSE06's gaps were on average 31% too narrow, and HISS's and DD-PBE0's 12 and 15% off (root mean squares). What follows is of the same method in oxides of In, Ga and Zn alone. We found no measured thermodynamic level or formation energy of this defect in an amorphous film, so those and their trends with composition are unchecked. r²SCAN and HSE06 make H a shallow donor in crystalline ZnO, In₂O₃ and β-Ga₂O₃, as H or muonium is observed to be, while DD-PBE0 and HISS put its (+1/−1) level 0.3 eV under β-Ga₂O₃'s conduction edge. In dense amorphous InGaZnO₄ each method makes the lowest H⁺ stabler than the lowest H⁻ up to the conduction edge, in all eight cells, and in HSE06 no neutral atom was stable at any of 58 sites, as measured carriers and muons imply. A hydroxyl beside two trapped electrons, which was searched after that check, is stabler than the cell's lowest H⁺ at the edge in one of them in DD-PBE0 and HISS, and in none in r²SCAN or HSE06. With no bar set, H⁻'s filled level there (at the 50 or so sites where it stood out from the valence band) was on average 27% shallower in HSE06 than a measured state that grows with H but may be OH's, and 3 to 6% deeper in HISS and DD-PBE0. Five of hydrogen's harmonic wavenumbers in crystalline ZnO and In₂O₃ were 5.3% from measured ones in r²SCAN (root mean square, with the stretches' anharmonicity taken out), which just misses our bar of 5%. HSE06's gap of amorphous InGaZnO₄ is 21% under measured ones, and DD-PBE0's and HISS's are 8 to 9% over.", "diffusion": "Nothing that this method gives for defects in this film has been checked against measurements. Against six measured amorphous oxides with Sn or Mg, HSE06's gaps were on average 31% too narrow, and HISS's and DD-PBE0's 12 and 15% off (root mean squares). What follows is of the same method in oxides of In, Ga and Zn alone. For H⁺ in crystalline In₂O₃, HSE06's diffusivity at 450 °C was 6 times the measured one, within our bar of 30 times, but its activation energy was 44% (0.21 eV) too high, which misses our bar of 25%. In amorphous InGaZnO₄, HSE06's diffusivity (a geometric mean of eight cells) was off from four measured ones by a factor of 12 (from the logarithms' root mean square), within the bar of 30, being about 12 times too low at 100 °C and 19 times too high at 400. Its activation energy was 54% (0.44 eV) over the slope through those four, which misses the bar of 25%, and the other methods' were 46 to 68% over. The search was widened after the first comparison, in which HSE06 had a factor of 14 and 61%. The four are from one study, by way of a later paper's figure, of films rich in H whose ratio we took to be 1:1:1, and don't lie on one line: deuterium's slope up to 200 °C is 0.89 eV, and H's from 300 °C is 1.29. In crystalline ZnO, where we set no bar as measured slopes disagree, HSE06's diffusivity at 300 °C was about 85 times two measured ones, which traps may lower. Models of films' anneals and transistors' drift that were built on like calculations have missed their tests against measurements."}, "density_g/cm³": 6.67, "cells": 6, "the level (+1/−1) between a cell's lowest forms, with H⁻ alone at −1, from the conduction edge, in eV": {"cells": 6, "mean": {"r²SCAN": 0.49, "HSE06": 0.33, "DD-PBE0": -0.01, "HISS": -0.05, "HSE06, relaxed": 0.29}, "standard_deviation": {"HSE06": 0.18, "DD-PBE0": 0.18, "HISS": 0.2, "HSE06, relaxed": 0.18}, "least": {"r²SCAN": 0.29, "HSE06": 0.13, "DD-PBE0": -0.22, "HISS": -0.27, "HSE06, relaxed": 0.09}, "most": {"r²SCAN": 0.71, "HSE06": 0.56, "DD-PBE0": 0.21, "HISS": 0.23, "HSE06, relaxed": 0.54}}, "the level (+1/−1) between a cell's lowest forms, with the lower of H⁻ and a hydroxyl beside two trapped electrons, from the conduction edge, in eV": {"cells": 6, "mean": {"r²SCAN": 0.13, "HSE06": -0.1, "DD-PBE0": -0.44, "HISS": -0.4, "HSE06, relaxed": -0.15}, "standard_deviation": {"r²SCAN": 0.26, "HSE06": 0.27, "DD-PBE0": 0.27, "HSE06, relaxed": 0.23}, "least": {"r²SCAN": -0.16, "HSE06": -0.44, "DD-PBE0": -0.79, "HISS": -0.89, "HSE06, relaxed": -0.45}, "most": {"r²SCAN": 0.49, "HSE06": 0.24, "DD-PBE0": -0.1, "HISS": -0.01, "HSE06, relaxed": 0.09}}, "a cell's lowest formation energy at charge +1, with the Fermi level at the conduction edge, in eV": {"cells": 6, "mean": {"r²SCAN": -0.85, "HSE06": -0.67, "DD-PBE0": -0.33, "HISS": -0.39, "HSE06, relaxed": -0.63}, "standard_deviation": {"r²SCAN": 0.19, "HSE06": 0.19, "DD-PBE0": 0.19, "HISS": 0.18, "HSE06, relaxed": 0.2}, "least": {"r²SCAN": -1.17, "HSE06": -0.99, "DD-PBE0": -0.65, "HISS": -0.68, "HSE06, relaxed": -0.97}, "most": {"r²SCAN": -0.66, "HISS": -0.18, "HSE06, relaxed": -0.42}}, "a cell's lowest formation energy at charge −1 as H⁻, with the Fermi level at the conduction edge, in eV": {"cells": 6, "mean": {"r²SCAN": 0.14, "HSE06": -0.01, "DD-PBE0": -0.36, "HISS": -0.49, "HSE06, relaxed": -0.04}, "standard_deviation": {"r²SCAN": 0.21, "HSE06": 0.22, "DD-PBE0": 0.23, "HISS": 0.31, "HSE06, relaxed": 0.21}, "least": {"r²SCAN": -0.22, "HSE06": -0.3, "DD-PBE0": -0.66}, "most": {"r²SCAN": 0.33, "HSE06": 0.21, "DD-PBE0": -0.14, "HISS": -0.15, "HSE06, relaxed": 0.15}}, "the long-range barrier at charge +1, in eV": {"cells": 6, "mean": {"r²SCAN": 1.26, "HSE06": 1.27, "DD-PBE0": 1.28, "HISS": 1.34, "HSE06, relaxed": 1.28}, "standard_deviation": {"r²SCAN": 0.16, "HISS": 0.18, "HSE06, relaxed": 0.16}, "least": {"r²SCAN": 1.1, "HSE06": 1.09, "DD-PBE0": 1.1, "HISS": 1.12, "HSE06, relaxed": 1.1}, "most": {"r²SCAN": 1.57, "HSE06": 1.57, "DD-PBE0": 1.57, "HISS": 1.63, "HSE06, relaxed": 1.56}}, "D's activation energy from 100 to 400 °C, in eV": {"cells": 6, "mean": {"r²SCAN": 1.18, "HSE06": 1.18, "DD-PBE0": 1.18, "HISS": 1.24, "HSE06, relaxed": 1.17}, "standard_deviation": {"r²SCAN": 0.18, "HSE06": 0.18, "DD-PBE0": 0.18, "HISS": 0.18}, "least": {"r²SCAN": 0.99, "HSE06": 1.0, "DD-PBE0": 1.0, "HISS": 1.05, "HSE06, relaxed": 1.0}, "most": {"r²SCAN": 1.49, "HSE06": 1.48, "DD-PBE0": 1.49, "HISS": 1.56, "HSE06, relaxed": 1.47}}, "the formation energy at charge +1 at the top of the lowest way of hops across a cell, with the Fermi level at the conduction edge, in eV": {"cells": 6, "mean": {"r²SCAN": 0.41, "HSE06": 0.61, "DD-PBE0": 0.95, "HISS": 0.94, "HSE06, relaxed": 0.65}, "standard_deviation": {"r²SCAN": 0.05, "HSE06": 0.05, "DD-PBE0": 0.05, "HISS": 0.07, "HSE06, relaxed": 0.07}, "least": {"r²SCAN": 0.32, "HSE06": 0.54, "HSE06, relaxed": 0.55}, "most": {"r²SCAN": 0.48, "HSE06": 0.68, "DD-PBE0": 1.03, "HISS": 1.07, "HSE06, relaxed": 0.74}}, "log10 of D, in cm²/s, at 100 °C": {"cells": 6, "mean": {"r²SCAN": -17.9, "HSE06": -17.7, "DD-PBE0": -17.8, "HISS": -18.4, "HSE06, relaxed": -17.7}, "standard_deviation": {"r²SCAN": 2.3, "HSE06": 2.5, "DD-PBE0": 2.5, "HISS": 2.5, "HSE06, relaxed": 2.4}}, "log10 of D, in cm²/s, at 200 °C": {"cells": 6, "mean": {"r²SCAN": -14.6, "HSE06": -14.3, "DD-PBE0": -14.4, "HISS": -14.9, "HSE06, relaxed": -14.3}, "standard_deviation": {"r²SCAN": 1.8, "HSE06": 2.0, "DD-PBE0": 2.0, "HISS": 2.0, "HSE06, relaxed": 1.9}}, "log10 of D, in cm²/s, at 300 °C": {"cells": 6, "mean": {"r²SCAN": -12.4, "HSE06": -12.1, "DD-PBE0": -12.2, "HISS": -12.6, "HSE06, relaxed": -12.2}, "standard_deviation": {"r²SCAN": 1.5, "HSE06": 1.7, "DD-PBE0": 1.7, "HISS": 1.7, "HSE06, relaxed": 1.6}}, "log10 of D, in cm²/s, at 400 °C": {"cells": 6, "mean": {"r²SCAN": -10.8, "HSE06": -10.6, "DD-PBE0": -10.6, "HISS": -11.0, "HSE06, relaxed": -10.7}, "standard_deviation": {"r²SCAN": 1.3, "HSE06": 1.4, "DD-PBE0": 1.4, "HISS": 1.5, "HSE06, relaxed": 1.4}}, "log10 of D at the edge, in cm²/s, at 100 °C": {"cells": 6, "mean": {"r²SCAN": -18.9, "HSE06": -21.9, "DD-PBE0": -29.3, "HISS": -29.0, "HSE06, relaxed": -22.2}, "standard_deviation": {"r²SCAN": 2.8, "HSE06": 4.7, "DD-PBE0": 6.1, "HISS": 8.4, "HSE06, relaxed": 5.0}}, "log10 of D at the edge, in cm²/s, at 200 °C": {"cells": 6, "mean": {"r²SCAN": -15.2, "HSE06": -17.5, "DD-PBE0": -23.3, "HISS": -23.1, "HSE06, relaxed": -17.8}, "standard_deviation": {"r²SCAN": 2.1, "HSE06": 3.7, "DD-PBE0": 4.8, "HISS": 6.6, "HSE06, relaxed": 3.9}}, "log10 of D at the edge, in cm²/s, at 300 °C": {"cells": 6, "mean": {"r²SCAN": -12.9, "HSE06": -14.7, "DD-PBE0": -19.4, "HISS": -19.2, "HSE06, relaxed": -14.9}, "standard_deviation": {"r²SCAN": 1.7, "HSE06": 3.0, "DD-PBE0": 3.9, "HISS": 5.4, "HSE06, relaxed": 3.2}}, "log10 of D at the edge, in cm²/s, at 400 °C": {"cells": 6, "mean": {"r²SCAN": -11.2, "HSE06": -12.7, "DD-PBE0": -16.7, "HISS": -16.5, "HSE06, relaxed": -12.8}, "standard_deviation": {"r²SCAN": 1.4, "HSE06": 2.5, "DD-PBE0": 3.3, "HISS": 4.5, "HSE06, relaxed": 2.6}}, "r²SCAN's_energy_at_charge_+1,_over_its_cell's_mean,_by_the_metals_about_the_O_eV": {"In2Zn": "-0.33, with a standard deviation of 0.29 over the 47 of 47 such O that have a value", "In3": "-0.32, with a standard deviation of 0.28 over the 46 of 46 such O that have a value", "InZn3": "-0.16, with a standard deviation of 0.28 over the 26 of 26 such O that have a value", "In2Zn2": "-0.11, with a standard deviation of 0.36 over the 44 of 44 such O that have a value", "In3Zn": "-0.04, with a standard deviation of 0.30 over the 73 of 73 such O that have a value", "In4": "0.01, with a standard deviation of 0.28 over the 17 of 18 such O that have a value", "InWZn": "0.03, with a standard deviation of 0.36 over the 55 of 58 such O that have a value", "WZn": "0.15, with a standard deviation of 0.38 over the 31 of 34 such O that have a value", "InWZn2": "0.15, with a standard deviation of 0.29 over the 14 of 14 such O that have a value", "In2W": "0.15, with a standard deviation of 0.36 over the 59 of 62 such O that have a value", "InW": "0.17, with a standard deviation of 0.40 over the 41 of 49 such O that have a value", "WZn2": "0.20, with a standard deviation of 0.34 over the 17 of 17 such O that have a value", "InW2": "0.24, with a standard deviation of 0.51 over the 8 of 9 such O that have a value", "In2WZn": "0.24, with a standard deviation of 0.29 over the 30 of 30 such O that have a value", "In3W": "0.44, with a standard deviation of 0.34 over the 12 of 12 such O that have a value"}}